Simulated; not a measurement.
{"formula": "Ga4Cr2O9", "space_group": "P-3c1", "property": "band gap and magnetic moments under pressure", "method": {"name": "r²SCAN+U (U = 1 eV on Cr), from cells of slightly less and more volume with the shape and atoms relaxed, at 0 K", "program": "dft", "known_error": "In our tests of r²SCAN on nine mostly stiff crystals without moments, the gap's dE/d ln V was on average 1.0 eV from the measured one and its dE/dP 7 meV per GPa, though a soft crystal's error per GPa can be many times that, and those tests say nothing of a magnet's slopes."}, "notes": ["The remaining notes are on the crystal's structure and ground state.", "In our tests on oxides, the gap in r²SCAN with a U missed measured ones by 0.5 eV on average, and was about as often too wide as too narrow.", "r²SCAN+U can choose the wrong magnetic order, or give one to a crystal that really has none."], "values": {"gap_slope_with_pressure_meV_per_GPa": 13.5, "gap_slope_with_log_volume_eV": -3.17, "least_direct_gap_slope_with_log_volume_eV": -3.12, "log_moment_slope_with_log_volume": 0.19, "hydrostatic_bulk_modulus_GPa": 235}, "structure": {"cell": {"a": 4.99, "c": 13.472}, "sites": [["Ga", "4d", "1/3", "2/3", 0.0229], ["Ga", "4d", "1/3", "2/3", 0.3151], ["Cr", "4c", 0, 0, 0.1506], ["O", "6f", 0.3066, 0, 0.25], ["O", "12g", 0.03, 0.3633, 0.9168]], "relaxed_in": "r²SCAN+U (U = 1 eV on Cr)", "starting_structure": "a calculated one from the Alexandria database"}, "ground_state": {"method": "r²SCAN+U", "program": "dft", "energy_above_hull_meV_per_atom": 23, "band_gap_eV": 3.54, "magnetic_order": "antiferromagnetic"}, "notes_on_the_results": {"notes": ["With 2% less and more volume (steps of 0.02 in ln V), and the shape and atoms relaxed, in the same magnetic order, the pressure changes by +4.90 and −4.48 GPa, which is a bulk modulus of 235 GPa. Each 1% of volume changes a by 0.30% and c by 0.39%.", "The r²SCAN+U gap changes by +64 meV when squeezed and by −63 meV when stretched, so dE/d ln V is −3.17 eV and dE/dP is 13.5 meV per GPa.", "The least direct gap changes by +61 meV when squeezed and by −63 meV when stretched, so its dE/d ln V is −3.12 eV and its dE/dP is 13.3 meV per GPa.", "The integral of the spin density's size, which is 0.42 μB per atom, changes by −0.37% when squeezed and by +0.38% when stretched, so d ln m/d ln V is 0.19."]}, "run_times": {"this_property": ["r²SCAN+U relaxation in a fixed cell, 7 runs (60 atoms, 72 k-points, spin-polarised): from 85 s (2 steps) to 3.5 min (4 steps) on 16 vCPUs (Intel Xeon), summing to 17 min.", "r²SCAN+U single point with band energies, 3 runs (60 atoms, 72 k-points, bands at 36 k-points, spin-polarised): 1.9 to 3.2 min each on 16 vCPUs (Intel Xeon), summing to 8.0 min.", "Together these used 6.6 vCPU-hours."]}}